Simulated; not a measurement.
{"material": "amorphous SiO₂/largely crystalline HfO₂ with an oxide layer of 50% Gd and 50% Nb", "family": "dipole layers between amorphous silica and largely crystalline hafnia", "design": {"dopant": "Nb", "codopant": "Gd", "share": 50}, "added_cations_1e14_per_cm2": {"Gd": 3.63, "Nb": 3.63}, "method": "Learned potentials made this structure. NEP89 quenched the two films, and PET-MAD relaxed them, and then, with every mass set to 25 u, melted the middle of the stack at 5000 K, held it at 3200 K for 4.5 ps, cooled it to 1400 K in 9 ps and then to 100 K, and relaxed it. r²SCAN in VASP at 420 eV (PAW, Γ point, dipole correction) then relaxed it for up to 12 steps, towards 0.12 eV/Å. Atoms tagged 0 stayed where the potentials put them, and those tagged 2 moved as one body. A threshold shift is the vacuum step of a blank, which is the same stack with a layer of HfO₂, less this stack's. The learned potential is poor for open 4f shells, so it melted Y in place of Gd, and only the DFT relaxation tells the two apart. There Gd is trivalent, with its 4f electrons held in the core, so their levels are left out of the gap. Our DFT code has no PAW file of Eu, Gd or Yb with 4f in the core, so VASP calculated these cells. The undoped ones are our DFT code's.", "check_against_measurements": "This method missed its check: for six elements, differences between mean shifts were 0.32 V off, where 0.25 was allowed and predicting no change gives 0.44. That supports a large change's direction, and not its size. The other quantities are unchecked. Measured with Gd alone, in other stacks: about −0.35 V from a cap of unknown dose, though +0.11 V without the gate's silicon overlayer (Caraveo-Frescas et al., Applied Physics Letters, 2012). No measured shift was compared for Nb.", "limits": "There is no silicon channel, gate metal or fixed charge, and the layer was put at the interface by hand. The potentials have no explicit long-range electrostatics. PET-MAD's energies favour large dipoles more than r²SCAN's do, so it probably exaggerates differences between layers. The slab's free faces can set its gap. The melt's height is fixed by an assumed volume for each oxide, which the added thickness mostly repeats.", "note": "This is one small glass. Its step scatters from glass to glass by 0.6 to 1.2 V, depending on the layer, so only the mean of many is a prediction. A state's shares are of its weight inside VASP's PAW spheres, and another division would give other shares.", "zero_of_the_shifts": "The blank only adds HfO₂ to HfO₂, which should shift nothing, yet its vacuum step lies 0.26 ± 0.05 V from that of the stack with no layer, for an unknown cause. So the zero of these shifts is unsure by about that much, and those from the blank were mostly more negative than the measured ones. This layer's mean shift is negative from the blank and positive from the stack with no layer, so the calculation doesn't show which way it moves a threshold.", "threshold_shift_of_all_cells_V": {"mean": -0.213, "standard_error": 0.074, "cells": 127, "mean_from_the_stack_with_no_layer": 0.05}, "r2SCAN": {"vacuum_step_hafnia_less_silica_eV": -0.615, "slab_gap_eV": 2.992, "highest_filled_state_shares": {"Si": 0.0, "O": 0.92, "Hf": 0.08, "Gd": 0.0, "Nb": 0.0}, "lowest_empty_state_shares": {"Si": 0.0, "O": 0.14, "Hf": 0.04, "Gd": 0.02, "Nb": 0.8}, "threshold_shift_V": -0.778, "largest_force_left_eV_per_angstrom": 0.092, "dopants": {"Gd": {"effective_coordination_number": 6.11, "oxygen_bond_angstrom": 2.295, "share_of_its_oxygens_on_Si": 0.26, "share_of_its_oxygens_on_Hf": 0.53}, "Nb": {"effective_coordination_number": 4.49, "oxygen_bond_angstrom": 1.931, "share_of_its_oxygens_on_Si": 0.17, "share_of_its_oxygens_on_Hf": 0.5}}, "Si_O_Si_bridges": 45, "oxygens_on_one_Si": 6, "O_O_bonds": 0}, "structure_from_the_learned_potentials": {"cell_angstrom": [10.5, 10.5, 29.0], "elements": "Si O O O O O O O O O Si Si O Si O O O O O Si O O Si Si Si O O Si O O O O O Si Si Si Si O O O Si O Si O O Si O Si O O O O O O O Si Si O O Si O Si Si O O Si O O O O O Si Hf Hf O Hf Hf O O O Hf O Hf O O O O O O O O O O O Hf Hf O O O O O O O O O O O Hf O O O Hf O Hf Hf O Hf O O Hf O Hf Hf O O Hf O O Hf O O Hf Hf O Hf O O O Hf O Hf O O Hf O O Gd O Nb Nb O O O Gd Gd O O O O O Nb O Gd O O O O Nb", "tags": "010010000000111110100001100110100011110101010110101010110010011000011110111212122212222222211122112221121221121212111212122211122111212111121221111111111111111111111111", "positions_angstrom": [[1.001, 0.464, 6.011], [0.954, 10.182, 12.039], [0.733, 9.462, 5.384], [10.414, 1.648, 5.669], [9.742, 1.452, 12.583], [9.079, 9.995, 8.348], [3.467, 5.588, 7.223], [7.79, 6.24, 5.023], [2.524, 7.428, 5.398], [0.857, 7.606, 7.336], [3.625, 1.691, 6.474], [9.263, 5.832, 5.605], [5.77, 4.608, 14.483], [4.103, 9.365, 11.23], [5.631, 1.774, 12.889], [7.823, 2.895, 14.428], [7.358, 6.702, 11.428], [1.061, 4.887, 7.572], [8.793, 8.491, 14.992], [0.24, 6.236, 7.965], [2.949, 3.075, 6.961], [9.174, 3.035, 7.702], [0.988, 7.881, 5.733], [8.027, 5.263, 11.117], [2.36, 3.655, 10.97], [4.939, 6.402, 5.074], [7.831, 2.153, 5.645], [0.396, 1.158, 11.523], [0.243, 6.299, 9.556], [4.55, 7.909, 7.155], [5.019, 1.649, 10.16], [6.599, 3.22, 7.702], [0.977, 0.293, 7.616], [2.572, 4.368, 7.835], [4.495, 1.745, 11.728], [0.07, 10.325, 8.874], [0.418, 6.012, 11.135], [7.449, 9.051, 10.219], [10.41, 6.859, 5.013], [0.469, 1.565, 19.477], [3.802, 6.824, 6.19], [7.88, 2.386, 9.954], [9.294, 2.764, 6.079], [7.886, 4.836, 9.551], [5.089, 1.95, 5.807], [6.466, 7.854, 10.748], [2.728, 3.943, 9.402], [7.906, 3.385, 8.68], [1.391, 2.41, 11.309], [3.947, 0.714, 7.708], [3.785, 0.284, 11.971], [9.305, 6.053, 7.23], [10.377, 0.956, 10.0], [6.349, 5.993, 7.185], [1.679, 5.047, 11.486], [7.327, 4.38, 13.982], [7.565, 9.588, 8.678], [6.233, 4.165, 5.248], [0.772, 9.088, 9.674], [6.339, 5.727, 5.578], [6.504, 0.295, 8.453], [4.974, 0.527, 8.954], [1.233, 8.811, 11.205], [2.498, 0.951, 5.563], [7.126, 8.416, 7.66], [6.422, 2.822, 6.115], [9.533, 4.225, 5.353], [9.572, 5.261, 11.6], [5.703, 7.173, 9.485], [3.693, 3.162, 11.775], [4.432, 9.682, 9.675], [5.906, 7.376, 7.89], [3.555, 0.29, 18.706], [7.07, 0.28, 18.332], [1.009, 1.523, 14.666], [8.795, 7.108, 23.558], [3.518, 5.521, 18.583], [1.791, 8.362, 21.974], [3.416, 1.779, 20.032], [1.794, 0.388, 22.169], [3.544, 9.774, 22.458], [5.293, 8.362, 21.976], [5.236, 2.951, 19.818], [0.047, 5.958, 23.982], [3.543, 3.151, 23.929], [8.794, 5.636, 22.172], [0.044, 8.398, 23.931], [5.292, 3.112, 21.973], [7.04, 3.15, 23.928], [7.043, 8.401, 23.934], [3.545, 0.711, 23.982], [4.003, 5.741, 16.478], [5.285, 1.303, 18.562], [5.328, 9.781, 15.306], [3.544, 4.523, 22.458], [0.044, 9.773, 22.46], [3.688, 4.295, 20.256], [2.2, 1.174, 17.44], [0.044, 3.15, 23.927], [7.043, 0.711, 23.987], [1.794, 3.113, 21.973], [8.347, 4.76, 17.649], [0.283, 4.374, 20.266], [3.544, 5.96, 23.985], [0.388, 9.554, 16.271], [8.793, 8.362, 21.976], [5.296, 0.387, 22.168], [0.225, 0.087, 18.244], [3.044, 3.297, 15.48], [5.293, 5.637, 22.169], [2.082, 4.028, 18.182], [7.043, 9.773, 22.462], [0.104, 9.451, 20.278], [1.795, 7.108, 23.556], [5.246, 8.164, 19.908], [6.733, 4.319, 20.232], [4.906, 7.956, 16.435], [8.793, 0.386, 22.173], [8.875, 9.776, 18.399], [5.294, 1.858, 23.556], [7.721, 2.016, 18.646], [8.794, 1.859, 23.558], [5.293, 7.108, 23.558], [7.042, 5.962, 23.982], [6.898, 9.634, 20.147], [1.43, 7.969, 16.596], [5.264, 6.798, 18.306], [0.044, 0.711, 23.983], [1.795, 1.86, 23.556], [10.388, 6.673, 16.354], [10.058, 1.362, 16.78], [8.753, 8.254, 19.784], [7.042, 4.524, 22.458], [5.617, 2.327, 15.912], [0.045, 4.524, 22.457], [10.345, 7.012, 19.682], [5.224, 4.137, 18.024], [3.617, 9.546, 20.321], [6.936, 5.631, 18.73], [1.796, 5.638, 22.166], [1.687, 2.987, 19.915], [3.54, 8.402, 23.928], [8.793, 3.112, 21.974], [1.628, 7.965, 19.943], [0.507, 7.489, 11.813], [3.496, 6.989, 20.081], [7.738, 1.943, 12.028], [7.608, 0.241, 13.653], [1.35, 2.431, 16.157], [6.261, 0.764, 14.822], [3.105, 8.111, 15.652], [6.522, 7.09, 15.823], [8.285, 5.527, 14.584], [9.639, 0.142, 14.805], [8.431, 2.817, 16.709], [0.067, 3.768, 16.39], [5.05, 9.299, 18.054], [7.361, 4.265, 12.288], [7.562, 0.575, 16.261], [1.894, 9.23, 18.334], [4.668, 4.017, 15.924], [1.886, 6.686, 18.169], [0.047, 5.244, 18.203], [7.047, 7.051, 20.188], [5.388, 8.515, 11.775], [2.8, 8.442, 11.318], [8.172, 7.277, 17.929], [8.457, 7.007, 15.895]]}, "structure_after_r2SCAN": {"cell_angstrom": [10.5, 10.5, 29.0], "elements": "Si O O O O O O O O O Si Si O Si O O O O O Si O O Si Si Si O O Si O O O O O Si Si Si Si O O O Si O Si O O Si O Si O O O O O O O Si Si O O Si O Si Si O O Si O O O O O Si Hf Hf O Hf Hf O O O Hf O Hf O O O O O O O O O O O Hf Hf O O O O O O O O O O O Hf O O O Hf O Hf Hf O Hf O O Hf O Hf Hf O O Hf O O Hf O O Hf Hf O Hf O O O Hf O Hf O O Hf O O Gd O Nb Nb O O O Gd Gd O O O O O Nb O Gd O O O O Nb", "tags": "010010000000111110100001100110100011110101010110101010110010011000011110111212122212222222211122112221121221121212111212122211122111212111121221111111111111111111111111", "positions_angstrom": [[1.001, 0.464, 6.011], [0.893, 10.214, 12.026], [0.733, 9.462, 5.384], [10.414, 1.648, 5.669], [9.69, 1.52, 12.476], [9.079, 9.995, 8.348], [3.467, 5.588, 7.223], [7.79, 6.24, 5.023], [2.524, 7.428, 5.398], [0.857, 7.606, 7.336], [3.625, 1.691, 6.474], [9.263, 5.832, 5.605], [5.755, 4.718, 14.196], [4.071, 9.376, 11.226], [5.555, 1.822, 12.809], [7.755, 2.918, 14.194], [7.374, 6.736, 11.389], [1.061, 4.887, 7.572], [8.845, 8.521, 14.561], [0.24, 6.236, 7.965], [2.949, 3.075, 6.961], [9.174, 3.035, 7.702], [0.988, 7.881, 5.733], [8.025, 5.301, 11.033], [2.337, 3.715, 10.961], [4.939, 6.402, 5.074], [7.831, 2.153, 5.645], [0.391, 1.211, 11.485], [0.238, 6.326, 9.552], [4.55, 7.909, 7.155], [4.996, 1.668, 10.126], [6.599, 3.22, 7.702], [0.977, 0.293, 7.616], [2.572, 4.368, 7.835], [4.42, 1.776, 11.67], [0.069, 10.329, 8.865], [0.399, 6.045, 11.134], [7.431, 9.081, 10.223], [10.41, 6.859, 5.013], [0.576, 1.713, 19.015], [3.802, 6.824, 6.19], [7.894, 2.325, 9.858], [9.294, 2.764, 6.079], [7.9, 4.846, 9.485], [5.089, 1.95, 5.807], [6.449, 7.884, 10.754], [2.728, 3.983, 9.401], [7.906, 3.385, 8.68], [1.374, 2.467, 11.277], [3.947, 0.714, 7.708], [3.715, 0.314, 11.92], [9.305, 6.053, 7.23], [10.418, 0.991, 9.953], [6.349, 5.993, 7.185], [1.674, 5.105, 11.488], [7.293, 4.412, 13.751], [7.565, 9.588, 8.678], [6.233, 4.165, 5.248], [0.759, 9.095, 9.668], [6.339, 5.727, 5.578], [6.504, 0.295, 8.453], [4.974, 0.522, 8.943], [1.197, 8.836, 11.207], [2.498, 0.951, 5.563], [7.126, 8.416, 7.66], [6.422, 2.822, 6.115], [9.533, 4.225, 5.353], [9.555, 5.27, 11.553], [5.695, 7.194, 9.485], [3.669, 3.212, 11.742], [4.428, 9.685, 9.676], [5.906, 7.376, 7.89], [3.622, 0.407, 18.326], [7.138, 0.414, 18.056], [1.087, 1.561, 14.278], [8.854, 7.272, 23.15], [3.55, 5.658, 18.236], [1.851, 8.526, 21.566], [3.461, 1.932, 19.604], [1.854, 0.551, 21.76], [3.603, 9.938, 22.049], [5.353, 8.526, 21.568], [5.292, 3.087, 19.449], [0.107, 6.122, 23.574], [3.603, 3.315, 23.521], [8.854, 5.799, 21.764], [0.104, 8.562, 23.522], [5.352, 3.275, 21.564], [7.1, 3.314, 23.52], [7.103, 8.564, 23.525], [3.605, 0.875, 23.574], [4.001, 5.898, 16.142], [5.363, 1.392, 18.281], [5.262, 9.804, 15.021], [3.604, 4.687, 22.049], [0.104, 9.936, 22.052], [3.734, 4.436, 19.886], [2.31, 1.249, 17.015], [0.104, 3.313, 23.519], [7.103, 0.874, 23.579], [1.854, 3.276, 21.564], [8.345, 4.946, 17.212], [0.358, 4.511, 19.883], [3.604, 6.124, 23.577], [0.397, 9.612, 15.979], [8.853, 8.526, 21.568], [5.356, 0.55, 21.76], [0.289, 0.165, 17.88], [2.992, 3.479, 15.042], [5.352, 5.801, 21.761], [2.159, 4.155, 17.794], [7.103, 9.937, 22.054], [0.19, 9.606, 19.877], [1.855, 7.271, 23.148], [5.291, 8.297, 19.535], [6.776, 4.481, 19.831], [4.916, 8.011, 16.096], [8.853, 0.55, 21.765], [8.929, 9.915, 18.072], [5.354, 2.022, 23.148], [7.768, 2.155, 18.369], [8.853, 2.022, 23.149], [5.353, 7.272, 23.15], [7.102, 6.125, 23.574], [6.957, 9.759, 19.803], [1.491, 8.06, 16.232], [5.298, 6.903, 17.966], [0.104, 0.874, 23.575], [1.855, 2.023, 23.148], [10.472, 6.77, 15.945], [10.098, 1.426, 16.421], [8.812, 8.381, 19.415], [7.102, 4.687, 22.049], [5.507, 2.383, 15.656], [0.105, 4.687, 22.049], [10.408, 7.17, 19.326], [5.228, 4.256, 17.679], [3.671, 9.692, 19.939], [6.975, 5.792, 18.355], [1.856, 5.801, 21.758], [1.761, 3.128, 19.526], [3.6, 8.565, 23.52], [8.853, 3.276, 21.566], [1.687, 8.105, 19.568], [0.462, 7.52, 11.815], [3.544, 7.136, 19.705], [7.663, 1.925, 11.901], [7.534, 0.212, 13.399], [1.386, 2.502, 15.78], [6.206, 0.805, 14.602], [3.136, 8.221, 15.279], [6.556, 7.192, 15.513], [8.312, 5.525, 14.283], [9.631, 0.184, 14.503], [8.482, 2.923, 16.411], [0.076, 3.852, 16.048], [5.09, 9.394, 17.701], [7.286, 4.266, 12.081], [7.559, 0.657, 16.016], [1.977, 9.341, 17.955], [4.624, 4.116, 15.62], [1.929, 6.814, 17.811], [0.086, 5.369, 17.831], [7.097, 7.204, 19.798], [5.359, 8.532, 11.778], [2.763, 8.459, 11.315], [8.267, 7.406, 17.582], [8.516, 7.058, 15.548]]}, "run_times": ["melt and quench of 2 cells with the learned potential PET-MAD, 64 runs (168 atoms): 2,176 to 6,065 s each on 4 vCPUs (AMD EPYC, Intel Xeon).", "r²SCAN relaxation in VASP, 128 runs (168 atoms): 936 to 8,833 s each on 16 vCPUs (AMD EPYC, Intel Xeon).", "HSE06 single point in VASP, 4 runs (168 atoms): 1,689 to 2,091 s each on 16 vCPUs (AMD EPYC)."]}